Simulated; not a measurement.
{"title": "The residual resistivity of Mo5Si3 (W5Si3 type) with vacancies on sites of Si, 6.2 for each 100 of all its sites, which is 17% of its Si sites", "composition, at.%": {"Si": 33.3, "Mo": 66.7}, "the perfect crystal": "Mo5Si3 (W5Si3 type), I4/mcm (140)", "series": ["The residual resistivity of Mo5Si3 (W5Si3 type) with vacancies on sites of Si", "The residual resistivity of Mo5Si3 (W5Si3 type) with defects, about 6 for each 100 of all the crystal's sites", "The residual resistivity of silicides with vacancies on sites of Si, about 6 for each 100 of all the crystal's sites"], "method": "The Kubo–Greenwood formula, summed by our own script on the levels and velocities of plane-wave PAW DFT in VASP 6.6.1, in r²SCAN, PBEsol and LDA, all on structures that PBEsol relaxed at 400 eV on 2×2×2 k-points. Each method has one self-consistent run on each cell, on 8 other inequivalent k-points, at 400 eV, with a Gaussian smearing of 0.1 eV and the PBE PAW datasets Si and Mo. The runs have no spin, and no moments were tried. A periodic cell conducts perfectly by itself, so each one's conductivity, as a mean over directions, was summed with an added scattering rate η of 0.1 to 0.5 eV (a Lorentzian's half width), and fitted to 1/(ρ + aη) + cη. The result is the cells' mean ρ, and the extrapolation is our own. The atoms are at rest, so it leaves out phonons, as well as grain boundaries, surfaces, spin–orbit coupling and localisation beyond the cell.", "structures found by": "Three supercells of different shapes each had 72 Si and 120 Mo sites. In each, 12 random Si atoms were taken out. Each cell was shaken and relaxed on the learned potential PET-MAD, and PBEsol then relaxed its atoms and its cell. The disorder is frozen in, and wasn't annealed. We didn't calculate whether the crystal would hold so much, or would hold it in this form, so a real film may instead have other defects, clusters or a second phase.", "our tests": "We compared about 680 of our results with about 3 defects for each 100 sites, in PBEsol, with the dilute limit by another method and program, which they needn't match exactly. In hosts with ample carriers, about 530 defects with no spin gave a median of 0.99 times that limit, with four fifths between 0.78 and 1.22 times, and all between 0.3 and 2.5. Another 70 weak scatterers, whose limit is under 5 µΩ·cm, gave 0.8 to 2.3 times, and 34 that were run with spin 0.2 to 1.9. In semimetals and other hosts with few carriers, 46 gave 0.1 to 3.3 times. That leaves out the cases that we call unresolved and ten whose guests lay in another place, and no larger amount was compared. The functionals share these errors, so their spread is no bound on them.", "lab check": "This method narrowly passed its lab check on crystals. r²SCAN (or PBEsol, for three with moments) was off by a factor of 1.32 on average, where our limit for passing is 1.35, against the measured residual resistivities of 21 crystals with 2 to 26% of vacancies or solutes. It gave 0.6 to 1.3 times the measured value, but 3.5 times for one nitride whose perfect crystal is unstable. It put in the right order all ten pairs that differ only in amount, and whose measured values differ by over 20%. None had interstitials or exchanged atoms, and none was of NiAl, TiN, Ru, Mo, Rh or Ir.", "doubts": ["The perfect crystal should give zero, but gives 19 µΩ·cm in r²SCAN, 21 µΩ·cm in PBEsol and 21 µΩ·cm in LDA, as the fit can take low transitions between a crystal's own bands for scattering. This value may be too high by about as much."], "results": {"r²SCAN": {"the residual resistivity, in µΩ·cm": 93.5, "the same from each cell alone, µΩ·cm": [92.3, 95.2, 93.0], "the same from η of 0.2 to 0.6 eV, µΩ·cm": 98.2, "the same for the perfect crystal, which should give zero, µΩ·cm": 18.8, "states at the Fermi level, per eV and atom": 0.63, "the perfect crystal's states there": 0.48}, "PBEsol": {"the residual resistivity, in µΩ·cm": 91.4, "the same from each cell alone, µΩ·cm": [91.5, 92.1, 90.7], "the same from η of 0.2 to 0.6 eV, µΩ·cm": 96.3, "the same for the perfect crystal, which should give zero, µΩ·cm": 21.4, "states at the Fermi level, per eV and atom": 0.67, "the perfect crystal's states there": 0.54}, "LDA": {"the residual resistivity, in µΩ·cm": 91.0, "the same from each cell alone, µΩ·cm": [91.3, 91.4, 90.3], "the same from η of 0.2 to 0.6 eV, µΩ·cm": 95.9, "the same for the perfect crystal, which should give zero, µΩ·cm": 21.4, "states at the Fermi level, per eV and atom": 0.67, "the perfect crystal's states there": 0.54}}, "the methods' range, as % of their mean": 3, "the resistivity over the number of defects for each 100 of all the sites, µΩ·cm": {"r²SCAN": 15, "PBEsol": 15, "LDA": 15}, "the relaxed cells, in PBEsol": {"density, g/cm³": 8.38, "the perfect crystal's density, g/cm³": 8.35, "swelling over the perfect crystal with as many sites, % by volume (unsure by 0.5 points or more)": -2.8, "the largest principal strain of any cell against the perfect crystal, at equal volumes, % (unsure by up to 2 points)": 0.9, "rms move of the atoms from their sites, Å": 0.08, "shortest and typical distance from an atom of the first element to the nearest of the second, Å": {"Si–Si": [2.41, 3.26], "Si–Mo": [2.46, 2.5], "Mo–Mo": [2.31, 2.65]}}, "the first cell": {"vectors, Å": [[-9.451, -9.449, 0.003], [-9.507, 9.505, 0.0], [0.002, 0.002, -14.568]], "atoms, Å": [["Si", -3.1, -1.52, -9.71], ["Si", -11.05, 3.21, -9.74], ["Si", -11.11, 6.4, -12.18], ["Si", -4.74, -4.7, -8.48], ["Si", -4.72, -4.71, -10.94], ["Si", -7.95, 3.1, -7.3], ["Si", -6.3, 1.65, -9.73], ["Si", -9.48, -0.02, -6.08], ["Si", -9.48, 0.0, -8.52], ["Si", -12.64, -1.6, -9.71], ["Si", -12.62, 1.65, -12.16], ["Si", -11.08, -3.15, -12.11], ["Si", -14.18, -4.69, -8.49], ["Si", -4.75, 4.73, -10.92], ["Si", -11.1, 3.2, -4.83], ["Si", -3.19, 1.59, -7.29], ["Si", -11.13, 6.36, -7.27], ["Si", -4.72, -4.69, -3.56], ["Si", -4.74, -4.69, -6.05], ["Si", -7.86, -6.17, -7.28], ["Si", -15.73, -1.51, -7.27], ["Si", -7.93, -3.15, -9.7], ["Si", -15.85, 1.62, -9.72], ["Si", -0.01, 0.0, -6.07], ["Si", -9.45, -9.44, -8.5], ["Si", -7.9, 3.15, -2.42], ["Si", -6.33, -1.6, -2.44], ["Si", -7.91, 6.35, -4.87], ["Si", -6.32, 1.47, -4.87], ["Si", -9.47, 0.04, -1.1], ["Si", -9.45, -0.01, -3.63], ["Si", -12.59, -1.55, -4.88], ["Si", -11.0, -6.26, -4.88], ["Si", -4.76, 4.74, -3.64], ["Si", -14.18, -4.69, -6.07], ["Si", -3.17, 1.59, -2.42], ["Si", -11.11, 6.37, -2.44], ["Si", -4.7, -4.7, -13.45], ["Si", -7.85, -6.31, -2.41], ["Si", -15.81, -1.54, -2.43], ["Si", -15.8, 1.69, -4.82], ["Si", -0.05, -0.02, -1.22], ["Si", -0.03, -0.01, -3.65], ["Si", -7.88, 3.17, -12.13], ["Si", -6.28, -1.51, -12.14], ["Si", -8.0, 6.32, -14.56], ["Si", -6.33, 1.55, 0.0], ["Si", -9.47, 0.03, -11.05], ["Si", -12.6, -1.52, -14.55], ["Si", -11.05, -6.32, -14.55], ["Si", -12.61, 1.64, -2.39], ["Si", -11.06, -3.11, -2.42], ["Si", -4.75, 4.73, -13.35], ["Si", -4.76, 4.74, -1.21], ["Si", -7.89, -6.32, -12.13], ["Si", -15.82, -1.55, -12.13], ["Si", -7.85, -3.14, -14.57], ["Si", -15.79, 1.66, 0.0], ["Si", -0.02, 0.01, -10.92], ["Si", -0.05, 0.0, -13.36], ["Mo", -7.33, -0.7, -9.73], ["Mo", -6.9, 5.47, -12.15], ["Mo", -4.02, -2.59, -12.14], ["Mo", -10.16, 7.32, -9.71], ["Mo", -8.81, 7.37, -12.16], ["Mo", -2.19, -0.63, -12.14], ["Mo", -12.11, 5.52, -9.7], ["Mo", -5.46, -2.56, -9.73], ["Mo", -9.42, 4.86, -10.91], ["Mo", -4.64, 0.12, -10.96], ["Mo", -12.07, 3.97, -7.29], ["Mo", -2.16, 0.92, -9.72], ["Mo", -8.77, 2.13, -9.7], ["Mo", -5.48, 2.62, -7.28], ["Mo", -3.89, 2.59, -9.71], ["Mo", -6.93, 4.09, -9.7], ["Mo", -7.28, 0.64, -7.3], ["Mo", -10.38, 2.17, -7.29], ["Mo", -4.82, -0.06, -8.47], ["Mo", -9.41, 4.85, -8.54], ["Mo", -16.79, -0.78, -9.69], ["Mo", -6.86, -3.98, -12.13], ["Mo", -13.51, -2.57, -12.13], ["Mo", -10.19, -2.09, -9.73], ["Mo", -8.75, -2.12, -12.17], ["Mo", -11.59, -0.67, -12.19], ["Mo", -12.02, -4.07, -9.7], ["Mo", -15.04, -2.52, -9.69], ["Mo", -9.56, -4.81, -10.86], ["Mo", -14.21, 0.05, -10.91], ["Mo", -7.34, -0.95, -4.9], ["Mo", -6.89, 5.47, -7.28], ["Mo", -4.08, -2.53, -7.29], ["Mo", -10.3, 7.36, -4.86], ["Mo", -8.76, 7.37, -7.28], ["Mo", -2.13, -0.69, -7.3], ["Mo", -12.11, 5.59, -4.86], ["Mo", -5.45, -2.53, -4.84], ["Mo", -9.5, 4.76, -6.08], ["Mo", -4.73, -0.18, -6.08], ["Mo", -12.01, -5.39, -7.28], ["Mo", -11.6, 0.74, -9.73], ["Mo", -8.8, -7.25, -9.7], ["Mo", -14.9, 2.62, -7.28], ["Mo", -13.5, 2.65, -9.71], ["Mo", -6.86, -5.42, -9.69], ["Mo", -16.82, 0.82, -7.28], ["Mo", -10.17, -7.29, -7.26], ["Mo", -14.11, 0.16, -8.46], ["Mo", -9.66, -4.69, -8.47], ["Mo", -12.12, 4.09, -2.36], ["Mo", -2.19, 0.72, -4.88], ["Mo", -8.76, 2.12, -4.89], ["Mo", -5.48, 2.58, -2.45], ["Mo", -4.01, 2.6, -4.87], ["Mo", -6.88, 3.98, -4.86], ["Mo", -7.34, 0.7, -2.44], ["Mo", -10.18, 2.15, -2.43], ["Mo", -4.65, -0.11, -3.68], ["Mo", -9.5, 4.75, -3.64], ["Mo", -16.81, -0.65, -4.87], ["Mo", -6.88, -3.74, -7.25], ["Mo", -13.36, -2.55, -7.29], ["Mo", -10.14, -2.16, -4.86], ["Mo", -8.72, -2.18, -7.28], ["Mo", -11.67, -0.66, -7.3], ["Mo", -12.07, -3.99, -4.83], ["Mo", -14.91, -2.55, -4.86], ["Mo", -9.46, -4.52, -6.07], ["Mo", -14.12, 0.16, -6.1], ["Mo", -7.34, -0.71, -14.52], ["Mo", -6.9, 5.46, -2.43], ["Mo", -4.05, -2.66, -2.26], ["Mo", -10.37, 7.36, -0.02], ["Mo", -8.8, 7.37, -2.43], ["Mo", -2.18, -0.72, -2.47], ["Mo", -12.08, 5.46, -0.07], ["Mo", -5.39, -2.53, -0.01], ["Mo", -9.59, 4.67, -1.18], ["Mo", -4.67, -0.07, -1.18], ["Mo", -12.06, -5.43, -2.42], ["Mo", -11.59, 0.76, -4.84], ["Mo", -8.72, -7.31, -4.86], ["Mo", -14.9, 2.7, -2.36], ["Mo", -13.51, 2.68, -4.85], ["Mo", -6.9, -5.35, -4.85], ["Mo", -16.83, 0.77, -2.42], ["Mo", -10.18, -7.31, -2.45], ["Mo", -14.2, 0.06, -3.65], ["Mo", -9.37, -4.62, -3.68], ["Mo", -12.09, 4.09, -12.14], ["Mo", -2.19, 0.68, -14.56], ["Mo", -8.84, 2.19, -14.52], ["Mo", -5.42, 2.56, -12.15], ["Mo", -4.03, 2.6, -0.01], ["Mo", -6.89, 4.0, 0.0], ["Mo", -7.35, 0.74, -12.19], ["Mo", -10.17, 2.16, -12.21], ["Mo", -4.56, 0.02, -13.36], ["Mo", -9.6, 4.68, -13.38], ["Mo", -16.85, -0.7, 0.0], ["Mo", -6.83, -4.02, -2.39], ["Mo", -13.49, -2.56, -2.41], ["Mo", -10.16, -2.08, -14.5], ["Mo", -8.76, -2.11, -2.39], ["Mo", -11.58, -0.67, -2.39], ["Mo", -12.07, -3.98, -14.55], ["Mo", -14.98, -2.57, 0.0], ["Mo", -9.46, -4.71, -1.22], ["Mo", -14.21, 0.05, -1.21], ["Mo", -12.06, -5.58, -12.13], ["Mo", -11.55, 0.86, -14.51], ["Mo", -8.74, -7.34, 0.0], ["Mo", -14.94, 2.68, -12.15], ["Mo", -13.4, 2.71, -0.04], ["Mo", -6.83, -5.43, -0.01], ["Mo", -16.85, 0.76, -12.13], ["Mo", -10.31, -7.31, -12.12], ["Mo", -14.22, 0.06, -13.35], ["Mo", -9.47, -4.73, -13.33]]}, "run_times": ["relaxations with the learned potential PET-MAD, and not DFT, 4 runs (180 to 192 atoms): 37 to 55 s each on 4 vCPUs (AMD EPYC).", "PBEsol relaxation, in VASP, 4 runs (180 to 192 atoms): 1,036 to 2,418 s each on 32 vCPUs (AMD EPYC).", "r²SCAN single point with optical matrix elements, in VASP, 6 runs (180 to 192 atoms): 1,430 to 2,850 s each on 32 vCPUs (AMD EPYC, Intel Xeon).", "PBEsol single point with optical matrix elements, in VASP, 6 runs (180 to 192 atoms): 869 to 1,764 s each on 32 vCPUs (AMD EPYC, Intel Xeon).", "LDA single point with optical matrix elements, in VASP, 6 runs (180 to 192 atoms): 1,166 to 2,038 s each on 32 vCPUs (AMD EPYC)."]}